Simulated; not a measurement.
{"formula": "Ca2SiO4", "space_group": "P2_1/c", "property": "point defect", "of": {"defect": "P on Si's site"}, "method": {"name": "DD-RSH-CAM supercell at one k-point, with the atoms held where r²SCAN left them after a search in PBEsol, and corrected for its size", "program": "VASP 6.6.1, with our DFT code for the band gap and the permittivities, and pydefect 0.10.1 for the correction", "known_error": "Seventeen donors' levels were 0.19 eV from measured ones on average, but the six deeper than 0.1 eV were 0.4 off and the worst 1.7."}, "notes": ["Charges from +1 to −1 were calculated, in a supercell of 112 atoms whose images lie 11.5 Å apart. There, at one mean-value k-point, away from Γ, VASP relaxed ten defect structures with PBEsol, and then, with r²SCAN, the best at each charge that the defect held. A relaxation stops, often at its first step in the second functional, once it is predicted to gain under 4 meV more in the first or 8 meV in the second, and that gain is counted. One that runs out of steps may have up to 50 meV left. The size correction (after Kumagai and Oba) uses a static permittivity of 11.0 to 13.6 by axis.", "Only the nearest neighbours are listed, so longer bonds may be left out.", "In our tests on nine oxides of Zn, Cd or main-group metals, DD-RSH-CAM's gap was always wider than the measured one, by 0.7 eV on average. So this gap may be too wide, and levels may lie nearer one edge or both than is given.", "The remaining notes are on the crystal's structure and ground state.", "A real form can lie above another if it is made at high pressure or temperature. DFT can also misrank two forms, as r²SCAN puts rutile above anatase, and hcp Co above bcc.", "The gap in r²SCAN is typically 20 to 30% too narrow, by our tests."], "caution": "Some of these results are doubtful; see the notes after them.", "structure": {"cell": {"a": 5.505, "b": 6.738, "c": 10.387, "beta": 117.03}, "sites": [["Ca", "4e", 0.017, 0.0023, 0.2985], ["Ca", "4e", 0.2952, 0.6562, 0.5688], ["Si", "4e", 0.3494, 0.2184, 0.5817], ["O", "4e", 0.1499, 0.1679, 0.1375], ["O", "4e", 0.2752, 0.1704, 0.9271], ["O", "4e", 0.2755, 0.5138, 0.0583], ["O", "4e", 0.3287, 0.7501, 0.3066]], "relaxed_in": "r²SCAN", "starting_structure": "a measured one from the Crystallography Open Database"}, "values": {"host_band_gap_eV": 8.56, "stable_charges": null, "transition_levels": [{"charges": "+1/-1", "above_valence_band_eV": null, "below_conduction_band_eV": null}]}, "ground_state": {"method": "r²SCAN", "program": "our DFT code", "energy_above_hull_meV_per_atom": 14, "magnetic_order": "none"}, "notes_on_the_results": {"notes": ["VASP then ran DD-RSH-CAM on two of the defect's structures and on the perfect cell, with the atoms held. Those are the states that were stable in r²SCAN or might become so, and the hybrid hasn't tested any other charge. The valence-band top is the perfect cell's highest level, moved by r²SCAN's step from its k-point to the true top, and the gap of 8.6 eV is DD-RSH-CAM's by our DFT code. DD-RSH-CAM's share of exact exchange falls from 100% at short range to 32% at long range, which is the inverse of the crystal's electronic permittivity, and is half way between at 0.3 Å.", "As the Fermi level rises through the gap, the defect's charge seems to go from +1 to −1. (+1/−1) isn't settled: at a charge of 0, the search for a trapped electron found only one that has at most a quarter of its orbital on any one atom, and whose depth this method can't give. Such a carrier can still be a small polaron that one atom shares with its neighbours. By r²SCAN or r²SCAN+rVV10, with the self-interaction taken out, most that we examined had over two thirds of their orbital on seven atoms. Whatever that state's energy, the charges +1 and −1 cross 6.62 eV above the valence-band top and 1.93 eV below the conduction-band bottom, so the donor level is at least that deep. The charge of −1 may not be stable at all, since the state at a charge of 0 may lie lower.", "Counting from the valence-band top, the study from r²SCAN's energies, in HSE06's gap of 6.6 eV, has (+1/−1) unsettled at 5.00 eV.", "At a charge of +1, it has 4 O at 1.52 to 1.56 Å, where Si had 4 O at 1.61 to 1.65 Å. At a charge of −1, it has 3 O at 1.57 to 1.62 Å, where Si had 4 O at 1.61 to 1.65 Å (of which 1 O is now 2.97 Å away), and lies 0.9 Å off the site.", "At a charge of −1, DD-RSH-CAM leaves a force of 1.2 eV/Å, net of any in the perfect cell, on an atom, so that state might gain up to some tenths of an eV by relaxing.", "The remaining notes are on the crystal's structure and ground state.", "The crystal lies 14 meV per atom above another structure of this formula, a measured one (COD 9014595) in space group Pnma."]}, "run_times": {"this_property": ["Our DFT code, r²SCAN DFPT permittivity and Born charges with their ground state (28 atoms, 30 k-points, further k-points of its own for the field's response): 10 s on 16 vCPUs (AMD EPYC).", "Our DFT code, RPA@r²SCAN dielectric matrix at one q-point with its ground state (28 atoms, 2 k-points, 1,432 empty bands, 150 eV screening cutoff): 42 s on 16 vCPUs (AMD EPYC).", "Our DFT code, DD-RSH-CAM single point (28 atoms, 18 k-points): 80 s on 16 vCPUs (AMD EPYC).", "Our DFT code, r²SCAN single point (28 atoms, 30 k-points): 12 s on 4 vCPUs (AMD EPYC).", "Our DFT code, HSE06 single point (28 atoms, 18 k-points): 55 s on 16 vCPUs (AMD EPYC).", "Our DFT code, r²SCAN single point with band energies (28 atoms, 72 k-points, bands at 4 k-points): 8 s on 16 vCPUs (AMD EPYC).", "Our DFT code, r²SCAN DFPT Γ-point phonons, permittivity and Born charges with their ground state (28 atoms, 30 k-points, further k-points of its own for the field's response): 61 s on 16 vCPUs (AMD EPYC).", "pydefect, finite-size charge corrections, 17 runs: 2 to 5 s each on 4 vCPUs, summing to 46 s.", "Its runs, timed or not, include those on the perfect crystal, and the semilocal search for the defect's structures."]}}